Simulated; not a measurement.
{"formula": "TbGa", "space_group": "Cmcm", "property": "magnetic moments under pressure", "method": {"name": "r²SCAN, from cells of slightly less and more volume with the shape and atoms relaxed, at 0 K", "program": "our DFT code", "known_error": "In our tests of r²SCAN on three strongly magnetic metals, the net moment's fall with pressure was within 12% of the measured one in two of them, but three times too small in YFe₂, and in 29 crystals whose d ln m/d ln V was 1 or more, another meta-GGA found no magnetic order in half, and typically differed by a factor of two in the rest; none of those tests used our PAW files with 4f in the core."}, "notes": ["The remaining notes are on the crystal's structure and ground state.", "Tb is calculated as trivalent, with its 4f electrons held in the core, so their moment and levels are left out. Its PAW file is pslibrary's, regenerated with an added f projector that was set by agreement with VASP."], "caution": "The crystal's structure or ground state is in some doubt; see the notes after the results.", "values": {"log_moment_slope_with_log_volume": null, "hydrostatic_bulk_modulus_GPa": 71.6}, "structure": {"cell": {"a": 4.334, "b": 10.894, "c": 4.069}, "sites": [["Tb", "4c", 0, 0.1392, 0.25], ["Ga", "4c", 0, 0.4261, 0.25]], "relaxed_in": "r²SCAN", "starting_structure": "a measured one from the Crystallography Open Database"}, "ground_state": {"method": "r²SCAN", "program": "our DFT code", "energy_above_hull_meV_per_atom": 0, "magnetic_order_without_4f_moments": "ferromagnetic"}, "notes_on_the_results": {"notes": ["With 2% less and more volume (steps of 0.02 in ln V), and the shape and atoms relaxed, in the same magnetic order, the pressure changes by +1.49 and −1.38 GPa, which is a bulk modulus of 71.6 GPa. Each 1% of volume changes a by 0.36%, b by 0.32% and c by 0.32%.", "The remaining notes are on the crystal's structure and ground state.", "DFT often gives a metal weak moments, outside its 4f shells, that the real one lacks, so this one's may not be real. In the real crystal, ordered 4f spins can induce such weak moments, and set their order."]}, "run_times": {"this_property": ["Our DFT code, r²SCAN relaxation in a fixed cell, 6 runs (4 atoms, 2,160 k-points, spin-polarised): from 24 s (1 step) to 53 s (3 steps) on 16 vCPUs (AMD EPYC), summing to 3.5 min."]}}